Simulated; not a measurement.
{"material": "In₀.₅Al₀.₅P/Si₀.₀₉₃₇₅Ge₀.₉₀₆₂₅ on GaAs(110)", "family": "junctions between semiconductors of different families", "design": {"substrate": "GaAs", "face": "110", "first": "In0.5Al0.5P", "second": "Si0.09375Ge0.90625"}, "junction": "In₀.₅Al₀.₅P/Si₀.₀₉₃₇₅Ge₀.₉₀₆₂₅ on GaAs(110)", "substrate": "GaAs", "face": "110", "method": "VASP 6.6.1. Each layer is strained to the substrate's lattice and relaxed in r²SCAN+rVV10. Its band edges are HSE06's, plus the shift that spin–orbit coupling gives the valence edge in r²SCAN. A superlattice of the two, relaxed in r²SCAN, lines them up. An alloy's conduction edge is the centre of its lowest unfolded valley. In both layers, high levels have a lower weight in that centre, which falls to nothing between 1.2 and 1.6 eV above the mean energy of the lower half of the valley's weight. In both layers, the small cell gives only each valley's mean over its equivalent points, which is split as the same strain splits it in the parent crystals, by their HSE06 runs. A parent with no gap, or with no run under this sign of strain, takes a similar crystal's splitting. In group IV, X keeps the small cell's own splitting. An alloy's valence edge comes from the centre of its cell's three top levels, split again by the standard three-band formula, with its parents' calculated splitting under this strain and the cell's own strength of spin–orbit coupling.", "check_against_measurements": {"summary": "Against 14 measured junctions between families, the barrier for holes missed by 0.38 eV on average and by up to 0.75. Ten have germanium or its tin alloy as one side, six of them from one laboratory, and all ten steps came out too large in size. Only two join a III–V to a II–VI, and both came out about 0.2 eV too small. The other two, with silicon and copper chloride, came out 0.6 eV too small, and silicon-rich layers were left out of these rules after that was seen. Ten were measured on (001), where the offset depends on the interface's make-up, and all were calculated on (110). Barriers for electrons missed by 0.34 on average, their changes were no better than predicting none, and the gaps weren't scored.", "properties": {"barrier for holes": {"bar": "missed, with values 0.38 eV off on average against a bar of 0.34, though its error in a change is 0.17 where predicting no change has 0.49", "least_change_taken_as_resolved": "0.65 eV"}}, "failed": {"barrier for electrons": "an error in a change of 0.34 eV, against a bar of 0.17 and 0.33 for predicting no change"}}, "limits": "The atoms are at rest and the interfaces abrupt. Each layer is taken as coherent and uniform, whether or not it could be grown so. This method's gaps are mostly too small, by up to about 0.3 eV in cubic III–V compounds, 0.5 in cubic II–VI ones and 0.9 in ZnO, so it can close a narrow gap that is really open. Real interfaces between families mix and dope each other, which is left out. Against the centre of the top levels in cells of 256 atoms, in r²SCAN without spin–orbit coupling, an alloy's valence edge was mostly within 0.04 eV, but up to 0.12 too low in alloys of very unlike anions, whose highest, partly localised level lay up to 0.18 above it. The small cell also mixes the valleys, so the conduction edge can lie 0.3 eV or more above the cell's lowest level, and is then uncertain by about 0.1. The check against measurements was made without the lower weight of high levels or the parents' splitting of the valleys, so it doesn't test those steps.", "definition": "A barrier is the step in energy that a carrier meets in passing from the first layer into the second, as the mean of the superlattice's two interfaces. For electrons it is the second layer's conduction edge less the first's, and for holes the first layer's valence edge less the second's.", "barriers_eV": {"HSE06": {"electrons": -0.188, "holes": -1.24}, "HSE06 with spin–orbit coupling": {"electrons": -0.188, "holes": -1.295}}, "alignment_as_calculated": "of type I, with both carriers in the second layer, though its smaller barrier is near enough to zero for the method's error to change the type", "first_layer": {"material": "In0.5Al0.5P", "cell": "one special quasirandom structure of 32 atoms", "unstrained_a_by_Vegards_law_A": 5.674, "mean_strain_in_plane_percent": -0.41, "strain_along_growth_axis_percent": 0.04, "mean_tensile_stress_in_plane_GPa": -0.4, "mean_bond_lengths_A": {"Al–P": 2.375, "In–P": 2.532}, "band_gap_eV": {"HSE06": 2.26, "HSE06 with spin–orbit coupling": 2.24}, "HSE06_valleys_above_conduction_edge_eV": {"X": [0.03, 0.03, 0.0], "Δ": [0.14, 0.14, 0.11], "Γ": [0.38], "L": [0.57, 0.57, 0.5, 0.5]}, "splitting_of_top_two_valence_bands_from_its_parents_under_this_strain_eV": 0.027, "small_cells_own_highest_level_above_the_valence_edge_eV": 0.026, "structure_before_relaxing": {"cell_A": [[7.992, 0.0, 0.0], [0.0, 11.302, 0.0], [0.0, 0.0, 8.044]], "symbols": ["In", "P", "In", "P", "Al", "P", "In", "P", "In", "P", "In", "P", "In", "P", "Al", "P", "Al", "P", "In", "P", "Al", "P", "Al", "P", "In", "P", "Al", "P", "Al", "P", "Al", "P"], "positions_A": [[0.0, 0.0, 1.005], [0.0, 1.413, 3.016], [1.998, 2.826, 3.016], [1.998, 4.238, 1.005], [0.0, 0.0, 5.027], [0.0, 1.413, 7.038], [1.998, 2.826, 7.038], [1.998, 4.238, 5.027], [0.0, 5.651, 1.005], [0.0, 7.064, 3.016], [1.998, 8.476, 3.016], [1.998, 9.889, 1.005], [0.0, 5.651, 5.027], [0.0, 7.064, 7.038], [1.998, 8.476, 7.038], [1.998, 9.889, 5.027], [3.996, 0.0, 1.005], [3.996, 1.413, 3.016], [5.994, 2.826, 3.016], [5.994, 4.238, 1.005], [3.996, 0.0, 5.027], [3.996, 1.413, 7.038], [5.994, 2.826, 7.038], [5.994, 4.238, 5.027], [3.996, 5.651, 1.005], [3.996, 7.064, 3.016], [5.994, 8.476, 3.016], [5.994, 9.889, 1.005], [3.996, 5.651, 5.027], [3.996, 7.064, 7.038], [5.994, 8.476, 7.038], [5.994, 9.889, 5.027]]}, "structure_after_relaxing": {"cell_A": [[7.992, 0.0, 0.0], [0.0, 11.302, 0.0], [0.0, 0.0, 8.028]], "symbols": ["In", "P", "In", "P", "Al", "P", "In", "P", "In", "P", "In", "P", "In", "P", "Al", "P", "Al", "P", "In", "P", "Al", "P", "Al", "P", "In", "P", "Al", "P", "Al", "P", "Al", "P"], "positions_A": [[-0.037, -0.052, 0.966], [0.001, 1.291, 3.117], [2.036, 2.773, 3.048], [1.996, 4.236, 1.006], [-0.033, -0.045, 5.049], [-0.107, 1.407, 6.909], [2.035, 2.773, 6.989], [2.103, 4.352, 5.019], [-0.038, 5.708, 0.966], [-0.106, 7.181, 3.009], [2.036, 8.535, 3.047], [2.105, 9.888, 0.896], [-0.037, 5.708, 5.052], [0.001, 7.294, 7.023], [2.031, 8.537, 6.992], [1.998, 10.0, 5.133], [4.028, -0.058, 0.971], [3.998, 1.179, 3.01], [5.959, 2.774, 3.047], [5.992, 4.121, 0.897], [4.027, -0.051, 5.048], [4.109, 1.294, 7.022], [5.961, 2.774, 6.993], [5.88, 4.236, 5.132], [4.031, 5.709, 0.967], [4.11, 7.065, 3.118], [5.962, 8.524, 3.042], [5.88, 9.775, 1.003], [4.027, 5.704, 5.049], [3.998, 7.178, 6.91], [5.963, 8.531, 6.993], [5.992, 9.887, 5.019]]}}, "second_layer": {"material": "Si0.09375Ge0.90625", "cell": "one special quasirandom structure of 32 atoms", "unstrained_a_by_Vegards_law_A": 5.63, "mean_strain_in_plane_percent": 0.37, "strain_along_growth_axis_percent": -0.21, "mean_tensile_stress_in_plane_GPa": 0.7, "mean_bond_lengths_A": {"Ge–Ge": 2.449, "Si–Ge": 2.413, "Si–Si": 2.371}, "band_gap_eV": {"HSE06": 0.832, "HSE06 with spin–orbit coupling": 0.757}, "HSE06_valleys_above_conduction_edge_eV": {"L": [0.0, 0.0, 0.05, 0.05], "Δ": [0.17, 0.17, 0.19], "Γ": [0.25], "X": [0.31, 0.33, 0.3]}, "splitting_of_top_two_valence_bands_from_its_parents_under_this_strain_eV": 0.031, "small_cells_own_highest_level_above_the_valence_edge_eV": 0.005, "structure_before_relaxing": {"cell_A": [[7.992, 0.0, 0.0], [0.0, 11.302, 0.0], [0.0, 0.0, 7.944]], "symbols": ["Si", "Si", "Ge", "Ge", "Ge", "Ge", "Si", "Ge", "Ge", "Ge", "Ge", "Ge", "Ge", "Ge", "Ge", "Ge", "Ge", "Ge", "Ge", "Ge", "Ge", "Ge", "Ge", "Ge", "Ge", "Ge", "Ge", "Ge", "Ge", "Ge", "Ge", "Ge"], "positions_A": [[0.0, 0.0, 0.993], [0.0, 1.413, 2.979], [1.998, 2.826, 2.979], [1.998, 4.238, 0.993], [0.0, 0.0, 4.965], [0.0, 1.413, 6.951], [1.998, 2.826, 6.951], [1.998, 4.238, 4.965], [0.0, 5.651, 0.993], [0.0, 7.064, 2.979], [1.998, 8.476, 2.979], [1.998, 9.889, 0.993], [0.0, 5.651, 4.965], [0.0, 7.064, 6.951], [1.998, 8.476, 6.951], [1.998, 9.889, 4.965], [3.996, 0.0, 0.993], [3.996, 1.413, 2.979], [5.994, 2.826, 2.979], [5.994, 4.238, 0.993], [3.996, 0.0, 4.965], [3.996, 1.413, 6.951], [5.994, 2.826, 6.951], [5.994, 4.238, 4.965], [3.996, 5.651, 0.993], [3.996, 7.064, 2.979], [5.994, 8.476, 2.979], [5.994, 9.889, 0.993], [3.996, 5.651, 4.965], [3.996, 7.064, 6.951], [5.994, 8.476, 6.951], [5.994, 9.889, 4.965]]}, "structure_after_relaxing": {"cell_A": [[7.992, 0.0, 0.0], [0.0, 11.302, 0.0], [0.0, 0.0, 7.946]], "symbols": ["Si", "Si", "Ge", "Ge", "Ge", "Ge", "Si", "Ge", "Ge", "Ge", "Ge", "Ge", "Ge", "Ge", "Ge", "Ge", "Ge", "Ge", "Ge", "Ge", "Ge", "Ge", "Ge", "Ge", "Ge", "Ge", "Ge", "Ge", "Ge", "Ge", "Ge", "Ge"], "positions_A": [[0.004, 0.027, 1.015], [0.001, 1.393, 2.953], [1.967, 2.794, 2.975], [1.994, 4.21, 0.97], [0.004, 0.028, 4.943], [0.028, 1.415, 6.98], [1.993, 2.817, 6.956], [1.99, 4.204, 4.989], [0.005, 5.641, 0.989], [0.005, 7.059, 2.98], [1.994, 8.481, 2.976], [1.966, 9.921, 0.998], [0.005, 5.641, 4.97], [-0.0, 7.066, 6.952], [1.989, 8.488, 6.957], [1.992, 9.898, 4.962], [3.991, 0.004, 0.989], [3.995, 1.415, 2.979], [6.026, 2.794, 2.974], [5.998, 4.234, 0.996], [3.991, 0.004, 4.97], [3.968, 1.438, 6.953], [5.999, 2.816, 6.956], [6.003, 4.227, 4.961], [3.991, 5.636, 0.993], [3.991, 7.065, 2.976], [5.998, 8.481, 2.976], [6.025, 9.928, 0.994], [3.992, 5.635, 4.966], [3.996, 7.073, 6.956], [6.002, 8.489, 6.957], [5.999, 9.905, 4.966]]}}, "superlattice_before_relaxing": {"cell_A": [[7.992, 0.0, 0.0], [0.0, 11.302, 0.0], [0.0, 0.0, 31.946]], "symbols": ["In", "P", "In", "P", "Al", "P", "In", "P", "In", "P", "In", "P", "In", "P", "Al", "P", "Al", "P", "In", "P", "Al", "P", "Al", "P", "In", "P", "Al", "P", "Al", "P", "Al", "P", "In", "P", "In", "P", "Al", "P", "In", "P", "In", "P", "In", "P", "In", "P", "Al", "P", "Al", "P", "In", "P", "Al", "P", "Al", "P", "In", "P", "Al", "P", "Al", "P", "Al", "P", "Si", "Si", "Ge", "Ge", "Ge", "Ge", "Si", "Ge", "Ge", "Ge", "Ge", "Ge", "Ge", "Ge", "Ge", "Ge", "Ge", "Ge", "Ge", "Ge", "Ge", "Ge", "Ge", "Ge", "Ge", "Ge", "Ge", "Ge", "Ge", "Ge", "Ge", "Ge", "Si", "Si", "Ge", "Ge", "Ge", "Ge", "Si", "Ge", "Ge", "Ge", "Ge", "Ge", "Ge", "Ge", "Ge", "Ge", "Ge", "Ge", "Ge", "Ge", "Ge", "Ge", "Ge", "Ge", "Ge", "Ge", "Ge", "Ge", "Ge", "Ge", "Ge", "Ge"], "positions_A": [[7.955, 11.25, 0.966], [0.001, 1.291, 3.117], [2.036, 2.773, 3.048], [1.996, 4.236, 1.006], [7.959, 11.257, 5.049], [7.885, 1.407, 6.909], [2.035, 2.773, 6.989], [2.103, 4.352, 5.019], [7.954, 5.708, 0.966], [7.886, 7.181, 3.009], [2.036, 8.535, 3.047], [2.105, 9.888, 0.896], [7.955, 5.708, 5.052], [0.001, 7.294, 7.023], [2.031, 8.537, 6.992], [1.998, 10.0, 5.133], [4.028, 11.244, 0.971], [3.998, 1.179, 3.01], [5.959, 2.774, 3.047], [5.992, 4.121, 0.897], [4.027, 11.251, 5.048], [4.109, 1.294, 7.022], [5.961, 2.774, 6.993], [5.88, 4.236, 5.132], [4.031, 5.709, 0.967], [4.11, 7.065, 3.118], [5.962, 8.524, 3.042], [5.88, 9.775, 1.003], [4.027, 5.704, 5.049], [3.998, 7.178, 6.91], [5.963, 8.531, 6.993], [5.992, 9.887, 5.019], [7.955, 11.25, 8.993], [0.001, 1.291, 11.145], [2.036, 2.773, 11.076], [1.996, 4.236, 9.033], [7.959, 11.257, 13.077], [7.885, 1.407, 14.936], [2.035, 2.773, 15.017], [2.103, 4.352, 13.046], [7.954, 5.708, 8.994], [7.886, 7.181, 11.036], [2.036, 8.535, 11.075], [2.105, 9.888, 8.923], [7.955, 5.708, 13.08], [0.001, 7.294, 15.05], [2.031, 8.537, 15.02], [1.998, 10.0, 13.16], [4.028, 11.244, 8.999], [3.998, 1.179, 11.037], [5.959, 2.774, 11.075], [5.992, 4.121, 8.925], [4.027, 11.251, 13.075], [4.109, 1.294, 15.05], [5.961, 2.774, 15.021], [5.88, 4.236, 13.16], [4.031, 5.709, 8.995], [4.11, 7.065, 11.145], [5.962, 8.524, 11.07], [5.88, 9.775, 9.031], [4.027, 5.704, 13.077], [3.998, 7.178, 14.937], [5.963, 8.531, 15.021], [5.992, 9.887, 13.047], [0.004, 0.027, 17.071], [0.001, 1.393, 19.008], [1.967, 2.794, 19.03], [1.994, 4.21, 17.025], [0.004, 0.028, 20.998], [0.028, 1.415, 23.035], [1.993, 2.817, 23.011], [1.99, 4.204, 21.044], [0.005, 5.641, 17.044], [0.005, 7.059, 19.035], [1.994, 8.481, 19.031], [1.966, 9.921, 17.054], [0.005, 5.641, 21.025], [7.991, 7.066, 23.008], [1.989, 8.488, 23.013], [1.992, 9.898, 21.018], [3.991, 0.004, 17.045], [3.995, 1.415, 19.034], [6.026, 2.794, 19.03], [5.998, 4.234, 17.052], [3.991, 0.004, 21.025], [3.968, 1.438, 23.008], [5.999, 2.816, 23.011], [6.003, 4.227, 21.017], [3.991, 5.636, 17.048], [3.991, 7.065, 19.031], [5.998, 8.481, 19.031], [6.025, 9.928, 17.049], [3.992, 5.635, 21.021], [3.996, 7.073, 23.012], [6.002, 8.489, 23.013], [5.999, 9.905, 21.021], [0.004, 0.027, 25.016], [0.001, 1.393, 26.954], [1.967, 2.794, 26.976], [1.994, 4.21, 24.97], [0.004, 0.028, 28.944], [0.028, 1.415, 30.981], [1.993, 2.817, 30.957], [1.99, 4.204, 28.989], [0.005, 5.641, 24.99], [0.005, 7.059, 26.98], [1.994, 8.481, 26.976], [1.966, 9.921, 24.999], [0.005, 5.641, 28.971], [7.991, 7.066, 30.953], [1.989, 8.488, 30.958], [1.992, 9.898, 28.963], [3.991, 0.004, 24.99], [3.995, 1.415, 26.98], [6.026, 2.794, 26.975], [5.998, 4.234, 24.997], [3.991, 0.004, 28.971], [3.968, 1.438, 30.954], [5.999, 2.816, 30.957], [6.003, 4.227, 28.962], [3.991, 5.636, 24.994], [3.991, 7.065, 26.977], [5.998, 8.481, 26.976], [6.025, 9.928, 24.995], [3.992, 5.635, 28.967], [3.996, 7.073, 30.957], [6.002, 8.489, 30.958], [5.999, 9.905, 28.967]]}, "superlattice_after_relaxing": {"cell_A": [[7.992, 0.0, 0.0], [0.0, 11.302, 0.0], [0.0, 0.0, 31.946]], "symbols": ["In", "P", "In", "P", "Al", "P", "In", "P", "In", "P", "In", "P", "In", "P", "Al", "P", "Al", "P", "In", "P", "Al", "P", "Al", "P", "In", "P", "Al", "P", "Al", "P", "Al", "P", "In", "P", "In", "P", "Al", "P", "In", "P", "In", "P", "In", "P", "In", "P", "Al", "P", "Al", "P", "In", "P", "Al", "P", "Al", "P", "In", "P", "Al", "P", "Al", "P", "Al", "P", "Si", "Si", "Ge", "Ge", "Ge", "Ge", "Si", "Ge", "Ge", "Ge", "Ge", "Ge", "Ge", "Ge", "Ge", "Ge", "Ge", "Ge", "Ge", "Ge", "Ge", "Ge", "Ge", "Ge", "Ge", "Ge", "Ge", "Ge", "Ge", "Ge", "Ge", "Ge", "Si", "Si", "Ge", "Ge", "Ge", "Ge", "Si", "Ge", "Ge", "Ge", "Ge", "Ge", "Ge", "Ge", "Ge", "Ge", "Ge", "Ge", "Ge", "Ge", "Ge", "Ge", "Ge", "Ge", "Ge", "Ge", "Ge", "Ge", "Ge", "Ge", "Ge", "Ge"], "positions_A": [[7.968, 11.233, 0.981], [0.001, 1.155, 3.199], [2.034, 2.619, 3.027], [2.0, 4.057, 0.931], [7.959, 11.11, 5.114], [7.885, 1.267, 6.968], [2.033, 2.638, 6.975], [2.102, 4.218, 4.994], [7.976, 5.599, 0.962], [7.891, 7.036, 3.038], [2.032, 8.392, 3.075], [2.087, 9.806, 0.948], [7.951, 5.57, 5.085], [0.0, 7.148, 7.062], [2.026, 8.393, 7.023], [1.996, 9.853, 5.167], [4.009, 11.178, 1.031], [3.995, 1.035, 3.096], [5.957, 2.622, 3.09], [5.991, 4.046, 0.985], [4.027, 11.098, 5.111], [4.109, 1.161, 7.06], [5.962, 2.636, 7.018], [5.876, 4.102, 5.163], [4.012, 5.613, 0.999], [4.106, 6.931, 3.173], [5.966, 8.381, 3.061], [5.897, 9.733, 1.061], [4.025, 5.572, 5.096], [3.995, 7.036, 6.962], [5.965, 8.385, 7.016], [5.994, 9.739, 5.046], [7.956, 11.119, 9.061], [0.002, 1.157, 11.226], [2.039, 2.633, 11.077], [1.996, 4.091, 9.031], [7.965, 11.105, 13.154], [7.9, 1.26, 15.057], [2.015, 2.735, 15.072], [2.104, 4.224, 13.031], [7.956, 5.566, 9.035], [7.887, 7.049, 11.076], [2.038, 8.396, 11.084], [2.102, 9.754, 8.944], [7.959, 5.566, 13.115], [0.0, 7.12, 15.127], [2.011, 8.426, 15.065], [2.001, 9.843, 13.174], [4.027, 11.104, 9.023], [3.997, 1.035, 11.055], [5.956, 2.633, 11.08], [5.992, 3.985, 8.944], [4.025, 11.105, 13.086], [4.09, 1.253, 14.987], [5.978, 2.693, 15.038], [5.887, 4.102, 13.148], [4.028, 5.568, 9.048], [4.114, 6.934, 11.199], [5.964, 8.389, 11.069], [5.881, 9.641, 9.042], [4.028, 5.57, 13.133], [4.0, 7.045, 15.032], [5.985, 8.427, 15.025], [5.995, 9.742, 13.036], [-0.018, 0.089, 17.031], [-0.004, 1.532, 18.935], [1.962, 2.942, 19.038], [1.991, 4.376, 17.07], [0.008, 0.171, 20.937], [0.029, 1.554, 22.982], [1.994, 2.954, 23.016], [1.99, 4.331, 21.055], [-0.028, 5.756, 17.052], [-0.005, 7.209, 19.019], [1.992, 8.63, 19.001], [1.958, 9.991, 16.975], [0.008, 5.772, 20.994], [7.991, 7.211, 22.966], [1.991, 8.632, 22.99], [1.994, 10.036, 20.991], [4.013, 0.043, 17.022], [4.0, 1.566, 18.956], [6.031, 2.951, 18.997], [6.0, 4.28, 16.947], [3.988, 0.153, 20.966], [3.967, 1.574, 22.97], [5.997, 2.954, 22.991], [6.002, 4.362, 20.996], [4.022, 5.744, 17.026], [4.0, 7.219, 18.985], [5.999, 8.632, 19.032], [6.033, 9.956, 16.982], [3.987, 5.767, 20.967], [3.996, 7.213, 22.956], [6.001, 8.634, 22.999], [5.998, 10.058, 21.01], [0.003, 0.168, 24.961], [0.001, 1.537, 26.888], [1.964, 2.938, 26.971], [1.993, 4.355, 24.965], [0.005, 0.179, 28.867], [0.031, 1.547, 30.886], [2.023, 2.888, 30.939], [1.998, 4.336, 29.0], [0.003, 5.786, 24.945], [0.005, 7.19, 26.938], [1.991, 8.618, 26.961], [1.965, 10.062, 24.981], [0.01, 5.783, 28.93], [7.993, 7.207, 30.898], [2.014, 8.586, 30.89], [1.997, 10.061, 28.937], [3.993, 0.143, 24.962], [3.996, 1.563, 26.952], [6.028, 2.939, 26.964], [5.998, 4.376, 24.977], [3.989, 0.167, 28.953], [3.963, 1.454, 31.031], [5.967, 2.871, 30.908], [5.995, 4.375, 28.963], [3.992, 5.78, 24.939], [3.992, 7.209, 26.916], [6.001, 8.619, 26.987], [6.027, 10.065, 24.994], [3.987, 5.773, 28.888], [3.996, 7.169, 30.877], [5.979, 8.586, 30.932], [5.994, 10.073, 28.975]]}, "run_times": ["r²SCAN+rVV10 relaxation of a strained layer in VASP, 2 runs (32 atoms): 1,237 to 2,188 s each on 16 vCPUs (AMD EPYC, Intel Xeon).", "r²SCAN and HSE06 levels of a strained layer in VASP, 2 runs (32 atoms): 1,017 to 3,160 s each on 16 vCPUs (AMD EPYC, Intel Xeon).", "r²SCAN levels of a strained layer, without and with spin–orbit coupling, in VASP, 2 runs (32 atoms): 314 to 796 s each on 16 vCPUs (AMD EPYC, Intel Xeon).", "r²SCAN relaxation of the superlattice in VASP (128 atoms): 2,104 s on 60 vCPUs (AMD EPYC)."]}